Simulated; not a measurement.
{"formula": "YNbN2", "space_group": "P6_3/mmc", "property": "Seebeck coefficient against doping and temperature", "of": {"carriers": "electrons"}, "method": {"name": "Boltzmann equation at a constant relaxation time, on r²SCAN's bands with spin–orbit coupling", "program": "The DFT code and BoltzTraP2 26.3.1", "known_error": "In our tests on six undoped semimetals at 300 K, it had the wrong sign in four, and missed the measured coefficients by 9 to 177 μV/K. In later tests with the DFT code on ScAs and WSi₂, whose bands overlap by over 1 eV, it had the right signs, and missed their small coefficients by up to 7 μV/K. In our tests on 18 doped crystals with gaps under 1 eV in r²SCAN, it missed 76 measured coefficients by 24 μV/K in the median, and nine in ten by under 100. Our checks add no k-points between the lines that a note describes, so a value can occasionally be off by several times what they show, above all where many bands cross near an edge, as in a supercell."}, "notes": ["Each mass is that of one parabolic band with as many electrons and the same conductivity or Seebeck coefficient. Those are of the electrons alone, and count the undoped crystal's own among them.", "The values without an axis are for grains of all orientations side by side.", "While one sign of carrier conducts, the coefficient depends on how the relaxation time changes with energy, and not on its length. The second set of values has scattering in proportion to the density of states, which in doped crystals missed measurements by more, nearly always falling short, and sometimes had the wrong sign.", "Doping only moves the Fermi level in the static crystal's bands, which is crude at 10²¹ per cm³. Phonon drag and polarons are left out, and whether the crystal can be so doped or so heated isn't calculated."], "caution": "Some of these results are doubtful; see the notes after them.", "structure": {"cell": {"a": 3.188, "c": 11.062}, "sites": [["Y", "2a", 0, 0, 0], ["Nb", "2c", "1/3", "2/3", 0.25], ["N", "4f", "1/3", "2/3", 0.632]], "relaxed_in": "r²SCAN", "starting_structure": "a calculated one, made by putting other elements into a structure from the Materials Project or the Crystallography Open Database and relaxing it with the learned potential PET-OMat"}, "values": {"net_doping_per_cm3": [1e+18, 1e+19, 1e+20, 1e+21], "seebeck_coefficient_microvolt_per_K": {"300 K": [-5, -236, -109, -32], "600 K": [12, -77, -173, -69], "900 K": [-6, -40, -186, -108]}, "seebeck_coefficient_with_scattering_by_density_of_states_microvolt_per_K": {"300 K": [170, -17, -73, -5], "600 K": [107, 104, -70, -12], "900 K": [81, 81, 4, -23]}, "seebeck_coefficient_by_axis_microvolt_per_K": {"a": {"300 K": [112, -195, -112, -37], "600 K": [95, 27, -168, -79], "900 K": [70, 45, -152, -121]}, "c": {"300 K": [-361, -272, -107, -28], "600 K": [-295, -296, -177, -59], "900 K": [-260, -268, -221, -94]}}, "conductivity_over_relaxation_time_1e18_per_ohm_m_s": {"300 K": [0.43, 0.89, 7.8, 61], "600 K": [2.1, 2.1, 7.6, 60], "900 K": [4.5, 4.5, 8.1, 58]}, "conductivity_over_relaxation_time_by_axis_1e18_per_ohm_m_s": {"a": {"300 K": [0.48, 0.63, 5.3, 46], "600 K": [2.5, 2.2, 5.3, 46], "900 K": [5.2, 4.9, 6.2, 45]}, "c": {"300 K": [0.31, 1.4, 13, 92], "600 K": [1.4, 2.1, 12, 89], "900 K": [3.2, 3.7, 12, 84]}}, "undoped_seebeck_coefficient_microvolt_per_K": {"300 K": 65, "600 K": 22, "900 K": -3}, "undoped_seebeck_coefficient_with_scattering_by_density_of_states_microvolt_per_K": {"300 K": 165, "600 K": 106, "900 K": 81}, "undoped_seebeck_coefficient_by_axis_microvolt_per_K": {"a": {"300 K": 152, "600 K": 101, "900 K": 72}, "c": {"300 K": -354, "600 K": -292, "900 K": -259}}, "undoped_conductivity_over_relaxation_time_1e18_per_ohm_m_s": {"300 K": 0.46, "600 K": 2.2, "900 K": 4.6}, "undoped_conductivity_over_relaxation_time_by_axis_1e18_per_ohm_m_s": {"a": {"300 K": 0.57, "600 K": 2.6, "900 K": 5.3}, "c": {"300 K": 0.24, "600 K": 1.3, "900 K": 3.1}}, "undoped_carriers_of_each_sign_per_cm3": {"300 K": 1.5e+18, "600 K": 8.9e+18, "900 K": 2.3e+19}, "fermi_level_above_the_conduction_band_bottom_eV": {"300 K": [-0.06, -0.01, 0.08, 0.36], "600 K": [-0.09, -0.06, 0.06, 0.35], "900 K": [-0.12, -0.1, 0.01, 0.32]}, "conductivity_mass_in_electron_masses": {"300 K": [0.34, 0.34, 0.36, 0.46], "600 K": [0.37, 0.37, 0.38, 0.47], "900 K": [0.39, 0.39, 0.4, 0.48]}, "seebeck_mass_in_electron_masses": {"300 K": [0.85, 0.85, 0.86, 1.1], "600 K": [0.87, 0.87, 0.89, 1.2], "900 K": [0.94, 0.94, 0.96, 1.3]}, "highest_power_factor_over_relaxation_time_1e10_W_per_m_K2_s": {"300 K": 9.5, "600 K": 29, "900 K": 68}, "doping_at_that_power_factor_per_cm3": {"300 K": 7e+19, "600 K": 1e+21, "900 K": 1e+21}, "seebeck_coefficient_at_that_power_factor_microvolt_per_K": {"300 K": -130, "600 K": -69, "900 K": -108}, "with_a_coefficient_of_at_least_100_microvolt_per_K": {"highest_power_factor_over_relaxation_time_1e10_W_per_m_K2_s": {"600 K": 26}, "doping_at_that_power_factor_per_cm3": {"600 K": 3e+20}, "seebeck_coefficient_at_that_power_factor_microvolt_per_K": {"600 K": -120}}, "gap_of_these_bands_eV": 0.07}, "ground_state": {"method": "r²SCAN", "program": "dft", "energy_above_hull_meV_per_atom": 0, "magnetic_order": "none"}, "notes_on_the_results": {"notes": ["The undoped crystal's own electrons and holes change the coefficient by 10 μV/K or more up to 10¹⁹ per cm³ at 300 K, up to 10¹⁹ at 600 K and up to 10²⁰ at 900 K, and the second set's often at heavier doping and lower temperature too. Those values, of which some even have their sign reversed, hang on the gap, and on giving electrons and holes the same relaxation time. r²SCAN usually makes a gap too narrow. HSE06 gives these bands a gap of 0.35 eV.", "The bands have a gap of 0.07 eV, against a gap of 0.07 eV without spin–orbit coupling. A narrow gap or an overlap can change much with the method, and these results with it.", "Within 0.3 eV of their bottom, the conduction bands have minima at M (3 valleys). Valleys with a barrier of under 15 meV between them count as one. Where two bands cross, the interpolation can make the crossing look like a valley.", "The sums count the calculated bands' states within 1.2 eV of the band edges, with BoltzTraP2's limit on the Fermi function's argument (fd._FD_XMAX) set to 60. For the second set, our script finds the mean squared velocity at each energy in bins of 0.005 meV, on up to eight randomly shifted k-meshes.", "BoltzTraP2 interpolated the bands from 334 k-points that symmetry leaves distinct, and misses further points near the edges by about 2 meV. The crystal's lattice planes lie up to 11.1 Å apart, so each k-point near a band edge was put on a line of 16 across the zone, at right angles to those planes. As a check, the sums were repeated with lines of half as many, and with a Fourier series that is smoother from one line to the next, and on a coarser mesh of the interpolated bands, each time with other random shifts. That changes the given tables of Seebeck coefficients and conductivities by 3% or less, with a coefficient's size taken as at least 86 μV/K and at most 500.", "The undoped values hang on the gap, and the coefficient above all on the assumption that electrons and holes have the same relaxation time. At 900 K the two sets disagree even in its sign, so the bands alone don't settle it.", "The highest power factor is sought among the dopings of 10¹⁷ to 10²¹ per cm³ that give the coefficient the carriers' own sign, and leave the Fermi level within 0.5 eV of the gap. At 600 and 900 K it is still rising at one of those limits. At 600 K its coefficient is under 100 μV/K in size, so the carriers' own conduction of heat would leave a poor thermoelectric.", "The remaining notes are on the crystal's structure and ground state.", "In r²SCAN, a gap as narrow as this crystal's is often half the real one, or less."]}, "run_times": {"this_property": ["r²SCAN+SOC single point with band energies, 4 runs (8 atoms, 676 k-points): from 7 s (bands at 9 k-points) to 18 s (bands at 57 k-points) on 16 vCPUs, summing to 53 s.", "r²SCAN+SOC single point with band energies (8 atoms, 676 k-points, bands at 207 k-points): 2.3 min on 4 vCPUs (Intel Xeon).", "BoltzTraP2, band interpolation and Boltzmann transport, 4 runs (8 atoms, 6 bands): from 28 s to 76 s (both of those: 334 irreducible k-points) on 4 vCPUs (AMD EPYC), summing to 3.5 min.", "BoltzTraP2, band interpolation and search for valleys (8 atoms, 6 bands, 133 irreducible k-points): 19 s on 4 vCPUs (AMD EPYC).", "Together these used 39 vCPU-minutes."]}}